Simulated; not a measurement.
{"formula": "NbSb", "space_group": "P2_13", "property": "relaxed structure and formation energy", "method": {"name": "r²SCAN", "program": "dft", "known_error": "On compounds other than oxides and halides in our tests, it missed measured formation enthalpies by 0.06 eV per atom and volumes by 1.6% on average. Its competing phases and elements may have used any of our builds. Put on one zero, their energies agreed within 0.13 meV per atom in nine of ten, but about one magnetic run in fifty ended in another state."}, "notes": ["A learned potential took the relaxation's first steps, and DFT finished it. No distortion of lower symmetry was looked for, except any that an order of spins or orbitals brings, so the crystal may be unstable against one.", "The values with spin–orbit coupling rest on a further run, with no atom moved. All the others leave it out.", "The hull is built from a list of measured and predicted phases of these elements, in the same method. Most of those were relaxed by a learned potential and then loosely by DFT, which in a few left the potential's cell as it was.", "In our tests the cohesive energies of 22 transition metals missed by 0.4 eV per atom on average, and a compound carries its elements' errors in proportion.", "The states at the Fermi level are averaged over about 0.1 eV.", "The formation energy is relative to bcc Nb and rhombohedral Sb."], "values": {"formation_energy_eV_per_atom": -0.235, "energy_above_hull_meV_per_atom": 120, "cohesive_energy_eV_per_atom": 4.72, "band_gap_eV": 0.0, "states_at_fermi_level_per_eV_per_atom": 0.77, "unenhanced_sommerfeld_coefficient_mJ_per_K2_per_mol_of_atoms": 1.81, "density_g_per_cm3": 8.87, "volume_Å3_per_atom": 20.1, "magnetic_order": "none", "formation_energy_with_spin_orbit_eV_per_atom": -0.234, "band_gap_with_spin_orbit_eV": 0.0, "states_at_fermi_level_with_spin_orbit_per_eV_per_atom": 0.77, "dimensions_of_bonding": 3, "is_polar": false, "nearest_neighbours_Å": {"Nb–Sb": 2.77}, "neighbours": {"Nb": "7 Sb (1 at 2.77, 3 at 2.86 and 3 at 3.03 Å) and 6 Nb at 3.34 Å", "Sb": "7 Nb (1 at 2.77, 3 at 2.86 and 3 at 3.03 Å)"}, "shortest_distances_of_other_pairs_Å": {"Sb–Sb": 3.36}, "lowest_mixture_of_other_formulas": [{"formula": "Nb5Sb4", "space_group": "I4/m", "share_of_atoms": 0.75, "formation_energy_eV_per_atom": -0.367, "structure_is_from": "the Materials Project"}, {"formula": "NbSb2", "space_group": "C2/m", "share_of_atoms": 0.25, "formation_energy_eV_per_atom": -0.319, "structure_is_from": "the Materials Project"}], "energy_above_that_mixture_meV_per_atom": 120}, "structure": {"cell": {"a": 5.438}, "sites": [["Nb", "4a", 0.1113, 0.1113, 0.1113], ["Sb", "4a", 0.4056, 0.4056, 0.4056]], "relaxed_in": "r²SCAN", "before_relaxation": {"source": "a calculated one from the Alexandria database", "space_group": "P2_13", "cell": {"a": 5.455}, "sites": [["Nb", "4a", 0.1107, 0.1107, 0.1107], ["Sb", "4a", 0.4054, 0.4054, 0.4054]]}}, "notes_on_the_results": {"notes": ["Another structure of this formula, one from Alexandria in space group Cmcm, lies 51 meV per atom below the crystal. That structure has a formation energy of −0.286 eV per atom and 20.6 Å³ per atom, and is listed with 12 atoms in its primitive cell. On its own mesh of k-points, that structure's gap is zero in r²SCAN.", "No lower state came from starting with parallel or opposed spins."]}, "run_times": {"relaxation_and_ground_state": ["The learned potential PET-MAD, first guess at the structure, which DFT may not use (8 atoms): 13 s on 4 vCPUs (AMD EPYC).", "r²SCAN single point, 7 runs (8 atoms): from 4 s (250 k-points, light settings) to 9 s (9×9×9 k-mesh) on 4 vCPUs (AMD EPYC), summing to 45 s.", "r²SCAN single point, 5 runs (spin-polarised, light settings): from 5 s (16 atoms, 5×5×5 k-mesh) to 10 s (16 atoms, 128 k-points) on 16 vCPUs (AMD EPYC), summing to 39 s.", "r²SCAN relaxation (8 atoms, 250 k-points, 5 steps): 8 s on 4 vCPUs (AMD EPYC).", "r²SCAN single point with band energies (8 atoms, 250 k-points, bands at 98 k-points): 11 s on 4 vCPUs (AMD EPYC).", "r²SCAN single point with density of states (8 atoms, 108 k-points, 864-point k-mesh for the density of states): 8 s on 4 vCPUs (AMD EPYC).", "r²SCAN+SOC single point with density of states (8 atoms, 108 k-points, 864-point k-mesh for the density of states): 15 s on 16 vCPUs (Intel Xeon).", "Together these used 20 vCPU-minutes."]}}